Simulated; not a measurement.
{"formula": "YTeO4F", "space_group": "C2/m", "property": "relaxed structure and formation energy", "method": {"name": "r²SCAN", "program": "dft", "known_error": "On oxides and halides in our tests, it missed measured formation enthalpies by 0.07 eV per atom and volumes by 1% on average. Its competing phases and elements may have used any of our builds. Put on one zero, their energies agreed within 0.13 meV per atom in nine of ten, but about one magnetic run in fifty ended in another state."}, "notes": ["A learned potential took the relaxation's first steps, and DFT finished it. No distortion of lower symmetry was looked for, except any that an order of spins or orbitals brings, so the crystal may be unstable against one.", "The values with spin–orbit coupling rest on a further run, with no atom moved. All the others leave it out.", "The hull is built from a list of measured and predicted phases of these elements, in the same method. Most of those were relaxed by a learned potential and then loosely by DFT, which in a few left the potential's cell as it was.", "In our tests the cohesive energies of 22 transition metals missed by 0.4 eV per atom on average, and a compound carries its elements' errors in proportion.", "A label such as O1 counts that element's sites, in the structure's order.", "The formation energy is relative to hcp Y (ferromagnetic in r²SCAN, unlike the real metal; the moments lower that metal by about 40 meV per Y atom), trigonal Te, O₂ molecules and F₂ molecules.", "Our list of phases has no other structure of this formula, so none was compared.", "The gap in r²SCAN is typically 20 to 30% too narrow, by our tests."], "values": {"formation_energy_eV_per_atom": -2.279, "energy_above_hull_meV_per_atom": 126, "cohesive_energy_eV_per_atom": 4.94, "band_gap_eV": 3.59, "gap_is_direct": false, "least_direct_gap_eV": 3.61, "density_g_per_cm3": 4.42, "volume_Å3_per_atom": 16.09, "magnetic_order": "none", "formation_energy_with_spin_orbit_eV_per_atom": -2.27, "band_gap_with_spin_orbit_eV": 3.6, "least_direct_gap_with_spin_orbit_eV": 3.62, "dimensions_of_bonding": 3, "is_polar": false, "nearest_neighbours_Å": {"Te–O": 1.8, "Y–F": 2.18}, "neighbours": {"Y": "2 F at 2.18 and 2.23 Å and 6 O at 2.29 to 2.59 Å", "Te": "4 O (2 at 1.80 and 2 at 1.83 Å) [TeO₄ tetrahedron, angles 94 to 116°]", "O1": "1 Te at 1.80 Å and 1 Y at 2.36 Å", "O2": "1 Te at 1.80 Å and 1 Y at 2.30 Å", "O3": "1 Te at 1.83 Å and 2 Y at 2.29 and 2.59 Å", "F": "2 Y at 2.18 and 2.23 Å (112° apart)"}, "shortest_distances_of_other_pairs_Å": {"Y–Y": 3.65}, "lowest_mixture_of_other_formulas": [{"formula": "Y2TeO6", "space_group": "P2_12_12_1", "share_of_atoms": 0.429, "formation_energy_eV_per_atom": -2.789, "structure_is_from": "the Materials Project"}, {"formula": "TeO3", "space_group": "R-3c", "share_of_atoms": 0.381, "formation_energy_eV_per_atom": -0.932, "structure_is_from": "the Materials Project"}, {"formula": "YF3", "space_group": "Pnma", "share_of_atoms": 0.191, "formation_energy_eV_per_atom": -4.486, "structure_is_from": "the Materials Project"}], "energy_above_that_mixture_meV_per_atom": 126}, "structure": {"cell": {"a": 9.302, "b": 7.248, "c": 6.958, "beta": 106.18}, "sites": [["Y", "4i", 0.202, 0, 0.1125], ["Te", "4i", 0.3494, 0, 0.7083], ["O", "4i", 0.2244, 0, 0.4593], ["O", "4i", 0.4538, 0, 0.2736], ["O", "8j", 0.1942, 0.3149, 0.1386], ["F", "4i", 0.0229, 0, 0.8327]], "relaxed_in": "r²SCAN", "before_relaxation": {"source": "a calculated one from the Alexandria database", "space_group": "C2/m", "cell": {"a": 9.411, "b": 7.332, "c": 7.034, "beta": 106.16}, "sites": [["Y", "4i", 0.2019, 0, 0.1125], ["Te", "4i", 0.349, 0, 0.7082], ["O", "4i", 0.2235, 0, 0.459], ["O", "4i", 0.4539, 0, 0.2762], ["O", "8j", 0.1945, 0.3151, 0.1369], ["F", "4i", 0.0223, 0, 0.833]]}}, "notes_on_the_results": {"notes": ["Through its 6 O and 2 F, Y shares edges with 3 Y and 1 Te, and corners with 4 Te. Through its 4 O, Te shares an edge with 1 Y, and corners with 4 Y.", "No moments survive from a start with parallel spins.", "The band gap is indirect, from a point near k = (0.54, 0.34, 0.27) to Γ. The least direct gap lies at Γ. Here k is in the reciprocal axes of the conventional cell."]}, "run_times": {"relaxation_and_ground_state": ["The learned potential PET-MAD, first guess at the structure, which DFT may not use (14 atoms): 18 s on 4 vCPUs (AMD EPYC).", "r²SCAN single point, 2 runs (14 atoms): 7 s (30 k-points) and 15 s (48 k-points, spin-polarised) on 4 vCPUs (AMD EPYC).", "r²SCAN single point (14 atoms, 192 k-points): 7 s on 16 vCPUs (AMD EPYC).", "r²SCAN relaxation (14 atoms, 48 k-points, 5 steps): 9 s on 16 vCPUs (AMD EPYC).", "r²SCAN single point with band energies (14 atoms, 48 k-points, bands at 107 k-points): 8 s on 16 vCPUs (AMD EPYC).", "r²SCAN single point with band energies (14 atoms, 48 k-points, bands at 20 k-points): 10 s on 4 vCPUs (AMD EPYC).", "r²SCAN+SOC single point with band energies (14 atoms, 30 k-points, bands at 12 k-points): 9 s on 16 vCPUs (AMD EPYC).", "Together these used 12 vCPU-minutes."]}}